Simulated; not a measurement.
{"formula": "K2Mn(SO4)F3", "space_group": "Pbcn", "property": "phonon spectrum", "method": {"name": "harmonic phonons by finite displacements in r²SCAN+U", "program": "Our DFT code for the forces and phonopy 4.13 for the interpolation, with our own scripts for the force constants and sums", "known_error": "In our tests of r²SCAN, 11 of 136 crystals with a measured structure had an imaginary mode, and in 7 crystals whose lowest mode was at 20i to 73i cm⁻¹, VASP's lay within 9 cm⁻¹ of it."}, "notes": ["The force constants are from frozen waves at 8 distinct wavevectors, on a superlattice that is at least 14 Å across.", "The LO–TO splitting is from Born charges and ε∞ found by perturbation theory in our DFT code with PBEsol+U, on the crystal as relaxed in PBEsol+U, with a U of 3.9 eV on Mn, so the longitudinal modes and the highest frequency are less sure than the rest.", "The optical frequencies at Γ are without the shift of the longitudinal modes.", "The zone's boundary is listed only where a wave doubles the cell.", "The dispersion's lines are in the reciprocal axes of the conventional cell, and run from Γ up to the wave that doubles the primitive cell. A point with * is interpolated, which is least sure for the lowest branches, and can make a real mode imaginary. At ζ = 0 the longitudinal modes have their shift for that direction. Only the lowest and the highest modes are listed, and … stands for the rest.", "A negative frequency is an imaginary one.", "Wavevectors q are in the reciprocal axes of the conventional cell.", "The remaining notes are on the crystal's structure and ground state.", "In our tests on oxides, the gap in r²SCAN with a U missed measured ones by 0.5 eV on average, and was about as often too wide as too narrow.", "r²SCAN+U can choose the wrong magnetic order, or give one to a crystal that really has none."], "caution": "Some of these results are doubtful; see the notes after them.", "values": {"has_imaginary_modes": true, "most_imaginary_frequency_cm-1": -35, "most_imaginary_at": "q = (0, 1/2, 0)", "highest_frequency_cm-1": 1253, "optical_frequencies_at_gamma_cm-1": [27, 41, 44, 46, 46, 52, 58, 66, 73, 73, 79, 80, 83, 85, 86, 90, 91, 93, 96, 101, 101, 101, 102, 107, 115, 119, 122, 122, 125, 126, 128, 129, 131, 138, 140, 147, 148, 149, 150, 153, 153, 158, 159, 160, 160, 160, 166, 171, 176, 177, 180, 189, 190, 191, 196, 202, 208, 213, 215, 226, 229, 229, 231, 239, 239, 244, 246, 252, 254, 259, 260, 262, 264, 266, 267, 317, 319, 344, 344, 362, 363, 364, 366, 385, 385, 434, 435, 442, 444, 482, 489, 512, 513, 517, 522, 531, 539, 590, 591, 591, 592, 598, 598, 601, 602, 618, 618, 620, 627, 652, 652, 669, 682, 968, 969, 971, 975, 981, 984, 994, 1000, 1124, 1124, 1141, 1157, 1227, 1228, 1229, 1247], "highest_longitudinal_frequency_at_gamma_cm-1": 1253, "frequencies_at_zone_boundary_cm-1": {"q = (0, 1/2, 0)": [-35, -35, 28, 28, 43, 43, 54, 54, 64, 64, 66, 66, 70, 70, 84, 84, 90, 90, 93, 93, 98, 98, 102, 102, 107, 107, 111, 111, 112, 112, 118, 118, 121, 121, 134, 134, 140, 140, 148, 148, 149, 149, 157, 157, 159, 159, 161, 161, 165, 165, 169, 169, 178, 178, 191, 191, 195, 195, 207, 207, 214, 214, 227, 227, 232, 232, 238, 238, 246, 246, 253, 253, 258, 258, 265, 265, 266, 266, 319, 319, 353, 353, 362, 362, 383, 383, 385, 385, 437, 437, 441, 441, 485, 485, 513, 513, 520, 520, 534, 534, 592, 592, 595, 595, 597, 597, 603, 603, 618, 618, 625, 625, 655, 655, 672, 672, 971, 971, 979, 979, 984, 984, 995, 995, 1136, 1136, 1167, 1167, 1227, 1227, 1237, 1237], "q = (1/2, 1/2, 0)": [-33, -33, 39, 39, 43, 43, 47, 47, 53, 53, 67, 67, 76, 76, 86, 86, 91, 91, 92, 92, 94, 94, 101, 101, 105, 105, 109, 109, 116, 116, 117, 117, 134, 134, 134, 134, 142, 142, 146, 146, 150, 150, 153, 153, 158, 158, 160, 160, 161, 161, 172, 172, 177, 177, 189, 189, 195, 195, 207, 207, 213, 213, 229, 229, 231, 231, 238, 238, 246, 246, 252, 252, 259, 259, 262, 262, 270, 270, 319, 319, 353, 353, 362, 362, 379, 379, 385, 385, 438, 438, 440, 440, 485, 485, 513, 513, 520, 520, 531, 531, 592, 592, 595, 595, 596, 596, 602, 602, 617, 617, 634, 634, 655, 655, 674, 674, 972, 972, 975, 975, 986, 986, 996, 996, 1143, 1143, 1150, 1150, 1229, 1229, 1242, 1242], "q = (1/2, 0, 0)": [29, 29, 30, 30, 39, 39, 52, 52, 56, 56, 67, 67, 67, 67, 82, 82, 87, 87, 89, 89, 97, 97, 98, 98, 108, 108, 113, 113, 117, 117, 119, 119, 127, 127, 131, 131, 132, 132, 149, 149, 156, 156, 156, 156, 158, 158, 159, 159, 170, 170, 177, 177, 183, 183, 189, 189, 196, 196, 204, 204, 214, 214, 227, 227, 231, 231, 239, 239, 245, 245, 252, 252, 259, 259, 264, 264, 266, 266, 318, 318, 344, 344, 362, 362, 365, 365, 385, 385, 435, 435, 443, 443, 485, 485, 512, 512, 520, 520, 534, 534, 591, 591, 591, 591, 598, 598, 601, 601, 618, 618, 637, 637, 653, 653, 684, 684, 968, 968, 973, 973, 986, 986, 997, 997, 1124, 1124, 1148, 1148, 1229, 1229, 1252, 1252], "q = (0, 0, 1/2)": [36, 36, 40, 40, 54, 54, 64, 64, 67, 67, 72, 72, 78, 78, 84, 84, 90, 90, 96, 96, 99, 99, 100, 100, 112, 112, 115, 115, 123, 123, 128, 128, 131, 131, 131, 131, 133, 133, 141, 141, 143, 143, 150, 150, 153, 153, 154, 154, 163, 163, 165, 165, 172, 172, 175, 175, 208, 208, 209, 209, 218, 218, 220, 220, 243, 243, 243, 243, 249, 249, 249, 249, 263, 263, 264, 264, 312, 312, 314, 314, 334, 334, 336, 336, 386, 386, 406, 406, 437, 437, 438, 438, 496, 496, 503, 503, 526, 526, 527, 527, 594, 594, 595, 595, 597, 597, 598, 598, 620, 620, 623, 623, 661, 661, 667, 667, 969, 969, 970, 970, 1002, 1002, 1024, 1024, 1132, 1132, 1136, 1136, 1228, 1228, 1240, 1240], "q = (1/2, 0, 1/2)": [45, 45, 45, 45, 55, 55, 55, 55, 70, 70, 70, 70, 79, 79, 79, 79, 87, 87, 87, 87, 112, 112, 112, 112, 115, 115, 115, 115, 121, 121, 121, 121, 124, 124, 124, 124, 138, 138, 138, 138, 147, 147, 147, 147, 151, 151, 151, 151, 168, 168, 168, 168, 173, 173, 173, 173, 208, 208, 208, 208, 219, 219, 219, 219, 243, 243, 243, 243, 249, 249, 249, 249, 264, 264, 264, 264, 313, 313, 313, 313, 335, 335, 335, 335, 394, 394, 394, 394, 437, 437, 437, 437, 499, 499, 499, 499, 526, 526, 526, 526, 594, 594, 594, 594, 597, 597, 597, 597, 624, 624, 624, 624, 664, 664, 664, 664, 970, 970, 970, 970, 1011, 1011, 1011, 1011, 1134, 1134, 1134, 1134, 1235, 1235, 1235, 1235], "q = (1/2, 1/2, 1/2)": [46, 46, 46, 46, 58, 58, 58, 58, 71, 71, 71, 71, 77, 77, 77, 77, 88, 88, 88, 88, 104, 104, 104, 104, 112, 112, 112, 112, 125, 125, 125, 125, 133, 133, 133, 133, 139, 139, 139, 139, 144, 144, 144, 144, 157, 157, 157, 157, 168, 168, 168, 168, 176, 176, 176, 176, 208, 208, 208, 208, 218, 218, 218, 218, 244, 244, 244, 244, 249, 249, 249, 249, 264, 264, 264, 264, 310, 310, 310, 310, 337, 337, 337, 337, 390, 390, 390, 390, 437, 437, 437, 437, 499, 499, 499, 499, 526, 526, 526, 526, 590, 590, 590, 590, 602, 602, 602, 602, 623, 623, 623, 623, 664, 664, 664, 664, 969, 969, 969, 969, 1005, 1005, 1005, 1005, 1140, 1140, 1140, 1140, 1234, 1234, 1234, 1234], "q = (0, 1/2, 1/2)": [48, 48, 48, 48, 60, 60, 60, 60, 66, 66, 66, 66, 78, 78, 78, 78, 94, 94, 94, 94, 105, 105, 105, 105, 107, 107, 107, 107, 122, 122, 122, 122, 129, 129, 129, 129, 139, 139, 139, 139, 148, 148, 148, 148, 157, 157, 157, 157, 170, 170, 170, 170, 176, 176, 176, 176, 208, 208, 208, 208, 218, 218, 218, 218, 244, 244, 244, 244, 249, 249, 249, 249, 264, 264, 264, 264, 310, 310, 310, 310, 338, 338, 338, 338, 390, 390, 390, 390, 437, 437, 437, 437, 500, 500, 500, 500, 526, 526, 526, 526, 590, 590, 590, 590, 603, 603, 603, 603, 621, 621, 621, 621, 664, 664, 664, 664, 969, 969, 969, 969, 1006, 1006, 1006, 1006, 1141, 1141, 1141, 1141, 1233, 1233, 1233, 1233]}, "dispersion_cm-1": {"(ζ, 0, 0)": {"ζ = 0": [0, 0, 0, 27, 43, 44, 46, 46, 52, 58, 66, 73, 73, 79, 82, 83, 85, "…", 1157, 1228, 1229, 1247, 1253], "ζ = 1/4*": [15, 16, 31, 34, 40, 41, 43, 48, 54, 56, 63, 69, 72, 77, 83, "…", 1154, 1228, 1229, 1249, 1252], "ζ = 1/2": [29, 29, 30, 30, 39, 39, 52, 52, 56, 56, 67, 67, 67, 67, 82, 82, 87, 87, 89, 89, 97, 97, 98, 98, 108, 108, 113, 113, 117, 117, "…", 997, 997, 1124, 1124, 1148, 1148, 1229, 1229, 1251, 1251]}, "(0, ζ, 0)": {"ζ = 0": [0, 0, 0, 27, 41, 44, 46, 46, 52, 58, 66, 73, 73, 79, 80, 83, 85, "…", 1172, 1227, 1228, 1229, 1247], "ζ = 1/4*": [-22, -18, 21, 35, 35, 41, 52, 52, 56, 56, 65, 66, 72, 73, 83, "…", 1171, 1226, 1229, 1231, 1244], "ζ = 1/2": [-35, -35, 28, 28, 43, 43, 54, 54, 63, 63, 66, 66, 70, 70, 84, 84, 90, 90, 93, 93, 98, 98, 102, 102, 107, 107, 111, 111, 112, 112, "…", 995, 995, 1136, 1136, 1167, 1167, 1227, 1227, 1237, 1237]}, "(0, 0, ζ)": {"ζ = 0": [0, 0, 0, 27, 41, 44, 46, 46, 58, 64, 66, 73, 73, 79, 80, 85, 86, "…", 1157, 1227, 1228, 1229, 1252], "ζ = 1/8*": [-8, 12, 26, 32, 46, 49, 50, 52, 59, 64, 67, 67, 76, 76, 78, "…", 1155, 1227, 1228, 1230, 1251], "ζ = 1/4*": [11, 23, 40, 45, 47, 56, 60, 63, 66, 67, 68, 69, 69, 75, 76, "…", 1150, 1227, 1228, 1232, 1248], "ζ = 1/2": [36, 36, 40, 40, 54, 54, 64, 64, 67, 67, 72, 72, 78, 78, 84, 84, 90, 90, 96, 96, 99, 99, 100, 100, 112, 112, 115, 115, 123, 123, "…", 1024, 1024, 1132, 1132, 1136, 1136, 1228, 1228, 1240, 1240]}}, "density_of_states": {"bin_width_cm-1": 100, "percent_of_modes": [16, 26, 16, 8, 5, 9, 8, 0, 0, 4, 2, 3, 3], "percent_imaginary": 0.2}, "mean_frequency_cm-1": null, "zero_point_energy_meV_per_atom": null, "vibrational_entropy_J_per_K_mol_atoms": null, "isochoric_heat_capacity_J_per_K_mol_atoms": null}, "structure": {"cell": {"a": 10.744, "b": 8.431, "c": 7.282}, "sites": [["K", "8d", 0.1905, 0.3261, 0.1924], ["Mn", "4a", 0, 0, 0], ["S", "4c", 0, 0.6898, 0.25], ["O", "8d", 0.0617, 0.2046, 0.6095], ["O", "8d", 0.0976, 0.4044, 0.8363], ["F", "4c", 0, 0.1159, 0.25], ["F", "8d", 0.1625, 0.058, 0.9734]], "relaxed_in": "r²SCAN+U (U = 1.7 eV on Mn)", "starting_structure": "a measured one from the Crystallography Open Database"}, "ground_state": {"method": "r²SCAN+U", "program": "our DFT code", "energy_above_hull_meV_per_atom": 0, "magnetic_order": "antiferromagnetic"}, "notes_on_the_results": {"notes": ["There are imaginary modes at 2 of the 8 wavevectors that were calculated. The lowest calculated mode is 35i cm⁻¹ at q = (0, 1/2, 0). It has 59% of its kinetic energy on O, 16% on F, 13% on S and 11% on K. O moves furthest. So the crystal would distort at 0 K, unless zero-point motion prevents it. Heat can make such a structure stable, which harmonic phonons can't show.", "The sums over the modes don't count as values, since they need every mode to be real. With every imaginary mode, which is 0.2% of all, taken as a real one of the same size, the sums over the zone give a mean frequency of 366 cm⁻¹, a zero-point energy of 68.1 meV per atom, and at 298 K an entropy of 24.6 and a heat capacity of 18.9 J/(K·mol of atoms). The lowest gap in the spectrum runs from 446 to 482 cm⁻¹.", "The forces are those of its calculated antiferromagnetic order at 0 K."]}, "run_times": {"this_property": ["Our DFT code, r²SCAN+U single point, 161 runs (spin-polarised): from 51 s (44 atoms, 64 k-points) to 10 min (88 atoms, 32 k-points) on 16 vCPUs, summing to 8.2 h.", "Our DFT code, PBEsol+U single point, 3 runs (44 atoms, spin-polarised): from 18 s (16 k-points) to 42 s (72 k-points) on 16 vCPUs (AMD EPYC), summing to 78 s.", "Our DFT code, PBEsol+U search for the lowest filling of the orbitals (44 atoms, 4 k-points, spin-polarised, light settings): 29 s on 4 vCPUs (AMD EPYC).", "Our DFT code, PBEsol+U relaxation (44 atoms, 16 k-points, spin-polarised, 7 steps): 35 s on 16 vCPUs (AMD EPYC).", "Our DFT code, PBEsol+U single point with band energies, 3 runs (44 atoms, 72 k-points, spin-polarised): from 47 s (bands at 30 k-points) to 73 s (bands at 66 k-points) on 16 vCPUs (AMD EPYC), summing to 2.9 min.", "Our DFT code, PBEsol+U DFPT permittivity and Born charges with their ground state (44 atoms, 24 k-points, further k-points of its own for the field's response, spin-polarised): 2.0 min on 16 vCPUs (AMD EPYC).", "phonopy, phonon spectrum and thermal properties from given force constants (44 atoms): 27 s on 4 vCPUs (Intel Xeon).", "phonopy, phonon density of states from given force constants (44 atoms): 3 s on 4 vCPUs (Intel Xeon).", "phonopy, phonon dispersion from given force constants (44 atoms): 2 s on 4 vCPUs (Intel Xeon).", "Together these used 133 vCPU-hours."]}}